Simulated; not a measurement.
{"formula": "Na3Zn2RhO6", "space_group": "C2/m", "property": "band gap", "method": {"name": "HSE06, without phonons or spin–orbit coupling", "program": "dft", "known_error": "In our one test on a magnet of a 4d or 5d metal HSE06's gap was about 2 eV wider than the measured one, and in 44 magnetic insulators of 3d metals it missed by 0.7 eV on average."}, "notes": ["Whether the gap is direct is judged in the zone of the magnetic cell, which is twice as large as the crystal's primitive cell and folds its bands.", "The remaining notes are on the crystal's structure and ground state.", "Without a U, r²SCAN can turn an insulating oxide or halide with moments into a metal.", "r²SCAN can give a metal moments that are too large, or that the real one lacks, and can choose the wrong order."], "caution": "Some of these results are doubtful; see the notes after them.", "values": {"band_gap_eV": 0.94, "gap_type": "indirect", "least_direct_gap_eV": 1.1}, "structure": {"cell": {"a": 5.318, "b": 9.203, "c": 5.542, "beta": 108.82}, "sites": [["Na", "2a", 0, 0, 0], ["Na", "4g", 0, 0.3293, 0], ["Zn", "4h", 0, 0.1668, 0.5], ["Rh", "2d", 0, 0.5, 0.5], ["O", "4i", 0.2543, 0, 0.7031], ["O", "8j", 0.2254, 0.3424, 0.7053]], "relaxed_in": "r²SCAN", "starting_structure": "a calculated one from the Alexandria database"}, "ground_state": {"method": "r²SCAN", "program": "dft", "energy_above_hull_meV_per_atom": 15, "band_gap_eV": 0.0, "magnetic_order": "antiferromagnetic", "kind_of_order_is_decided_in_this_method": false}, "notes_on_the_results": {"notes": ["HSE06 can hold up moments and open a false gap in a compound of a 4d or 5d metal that is really a metal, as many ruthenates and molybdates are.", "The structure was relaxed as a metal's, since r²SCAN leaves it no gap.", "The remaining notes are on the crystal's structure and ground state.", "The magnetic order is undecided, since the lowest states are too close to rank with confidence.", "The ground state leaves out spin–orbit coupling, which is strong on Rh, and can change or remove the moments, and with them the order and any gap."]}, "run_times": {"this_property": ["HSE06 single point with band energies (24 atoms, 75 k-points, bands at 13 k-points, spin-polarised): 2.6 min on 16 vCPUs (Intel Xeon).", "HSE06 single point with band energies (24 atoms, 75 k-points, bands at 13 k-points, spin-polarised): 2.2 min on 32 vCPUs (Intel Xeon).", "PBEsol+U single point, 6 runs (24 atoms, 12 k-points, spin-polarised): 9 to 16 s each on 4 vCPUs (Intel Xeon), summing to 78 s.", "PBEsol+U search for the lowest filling of the orbitals (24 atoms, 12 k-points, spin-polarised, light settings): 71 s on 4 vCPUs (Intel Xeon).", "Together these used 2.1 vCPU-hours."]}}